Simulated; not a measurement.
{"formula": "MgCr2O2(PO4)2", "space_group": "Fddd", "property": "band gap", "method": {"name": "HSE06, without phonons or spin–orbit coupling", "program": "The DFT code, with its own PAW data", "known_error": "In our tests on 44 magnetic insulators of 3d metals, HSE06 missed the measured gap, mostly an edge of absorption, by 0.7 eV on average, and was usually too wide."}, "notes": ["HSE06 can hold up moments and open a false gap in a compound that is really a metal, as many with one d electron or a mixed valence are.", "The remaining notes are on the crystal's structure and ground state.", "r²SCAN+U can choose the wrong magnetic order, or give one to a crystal that really has none."], "caution": "The crystal's structure or ground state is in some doubt; see the notes after the results.", "values": {"band_gap_eV": 0.75, "gap_type": null, "least_direct_gap_eV": null, "sizes_of_the_largest_moments_within_atomic_spheres_μB": {"Cr": 2.08, "O": 0.45}}, "structure": {"origin_choice": 2, "cell": {"a": 7.047, "b": 11.063, "c": 15.775}, "sites": [["Mg", "8a", 0.125, 0.125, 0.125], ["Cr", "16d", 0.5, 0.5, 0.5], ["P", "16g", 0.125, 0.125, 0.3334], ["O", "16g", 0.125, 0.125, 0.5432], ["O", "32h", 0.0469, 0.3647, 0.5251], ["O", "32h", 0.098, 0.0124, 0.8595]], "relaxed_in": "r²SCAN+U (U = 1 eV on Cr)", "starting_structure": "a calculated one from the Materials Project"}, "ground_state": {"method": "r²SCAN+U", "program": "dft", "energy_above_hull_meV_per_atom": 83, "band_gap_eV": 0.0, "magnetic_order": "ferromagnetic", "kind_of_order_is_decided_in_this_method": false}, "notes_on_the_results": {"notes": ["By itself the majority spin has a gap of 0.75 eV, and the minority spin one of 5.43.", "The band edges were sought over the whole zone, but the least direct gap wasn't.", "HSE06's state is the lowest that the DFT code found in a search among other orbitals, spin states and valences, in the ground state's cell and magnetic order.", "It lies 5.8 meV per atom below the state that HSE06 reaches without a search, which has no gap.", "Its electrons have less symmetry than the structure, which wasn't relaxed in that state.", "A distortion would probably widen the gap.", "The search can miss a lower state, and doesn't try orders of the charges or orbitals that need a larger cell.", "The gap is from a k-mesh of 63 points, and changes by under 1% on one of 160.", "The structure was relaxed as a metal's, since r²SCAN+U leaves it no gap.", "The remaining notes are on the crystal's structure and ground state.", "The search of magnetic orders also led to another form, with space group Fdd2 and 10.32 Å³ per atom, which is 4 meV per atom lower.", "Another structure of this formula, one from the Materials Project in space group P1, lies 47 meV per atom below the crystal.", "The magnetic order is undecided, since the lowest states are too close to rank with confidence.", "The ground state's Fermi level lies about 1.2 eV below a gap of about 0.6 eV, with 4 holes between them for every 30 atoms.", "The crystal comes out as a metal with its U, which suits insulators: a U favours moments, and an order of charges or orbitals that would open a gap can be missed."]}, "run_times": {"this_property": ["HSE06 single point (30 atoms, 63 k-points, spin-polarised): 6.5 min on 16 vCPUs (Intel Xeon).", "HSE06 search for a lower state of the electrons (30 atoms, 63 k-points, spin-polarised): 79 min on 16 vCPUs (Intel Xeon).", "HSE06 single point with a search for the band edges (30 atoms, 63 k-points, spin-polarised): 5.6 min on 16 vCPUs (Intel Xeon).", "HSE06 single point with a search for the band edges, on a denser k-mesh (30 atoms, 160 k-points, spin-polarised): 16 min on 16 vCPUs (Intel Xeon).", "Together these used 28 vCPU-hours."]}}